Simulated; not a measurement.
{"formula": "AlVO4", "space_group": "C2/m", "property": "point defect", "of": {"defect": "Mg on Al's site"}, "method": {"name": "DD-RSH-CAM supercell at one k-point, with the atoms held where r²SCAN left them after a search in PBEsol, and corrected for its size", "program": "VASP 6.6.1, with our DFT code for the band gap and the permittivities, and pydefect 0.10.1 for the correction", "known_error": "Four deep acceptors' levels were 0.4 to 1.2 eV deeper than measured."}, "notes": ["Charges from +1 to −1 were calculated, in a supercell of 96 atoms whose images lie 9.6 Å apart. There, at one mean-value k-point, away from Γ, VASP relaxed nine defect structures with PBEsol, and then, with r²SCAN, the best at each charge that the defect held. A relaxation stops, often at its first step in the second functional, once it is predicted to gain under 4 meV more in the first or 8 meV in the second, and that gain is counted. One that runs out of steps may have up to 50 meV left. The size correction (after Kumagai and Oba) uses a static permittivity of 11 to 32 by axis.", "VASP then ran DD-RSH-CAM on three of the defect's structures and on the perfect cell, with the atoms held. Those are the states that were stable in r²SCAN or might become so, and the hybrid hasn't tested any other charge. The valence-band top is the perfect cell's highest level, moved by r²SCAN's step from its k-point to the true top, and the gap of 5.1 eV is DD-RSH-CAM's by our DFT code. DD-RSH-CAM's share of exact exchange falls from 100% at short range to 21% at long range, which is the inverse of the crystal's electronic permittivity, and is half way between at 0.3 Å. Where a band edge is made of d levels whose shell isn't full, DD-RSH-CAM's gap can be far too wide: by 1 to 3 eV in the monoxides from MnO to NiO (Liu et al., 2020, J. Phys.: Condens. Matter 32, 015502). In our tests it is 0.7 eV too wide in TiO₂, whose shell is empty, and in LiCoO₂, whose cobalt has no moment, it is 6.5 eV where HSE06 gives 4.2.", "This Mg has no valence electron left to give once the defect's charge is −1, so at +1 the further holes are on the host's atoms. Only the nearest neighbours are listed, so longer bonds may be left out.", "The remaining notes are on the crystal's structure and ground state.", "In our tests on thirteen oxides of pentavalent V, the gap in r²SCAN was from 13% narrower than the measured one to 30% wider, and more often wider."], "caution": "Some of these results are doubtful; see the notes after them.", "structure": {"cell": {"a": 11.665, "b": 3.601, "c": 6.372, "beta": 107.87}, "sites": [["Al", "4i", 0.2053, 0, 0.3179], ["V", "4i", 0.1012, 0, 0.7386], ["O", "4i", 0.0515, 0, 0.3465], ["O", "4i", 0.1405, 0, 0.0088], ["O", "4i", 0.2616, 0, 0.6476], ["O", "4i", 0.3667, 0, 0.3027]], "relaxed_in": "r²SCAN", "starting_structure": "a calculated one from the Alexandria database"}, "values": {"host_band_gap_eV": 5.07, "stable_charges": [1, 0, -1], "transition_levels": [{"charges": "+1/0", "above_valence_band_eV": 1.35, "below_conduction_band_eV": 3.72}, {"charges": "0/-1", "above_valence_band_eV": 1.68, "below_conduction_band_eV": 3.39}]}, "ground_state": {"method": "r²SCAN", "program": "our DFT code", "energy_above_hull_meV_per_atom": 11, "magnetic_order": "none"}, "notes_on_the_results": {"notes": ["As the Fermi level rises through the gap, the defect's charge goes from +1 to 0, then −1. (+1/0) lies 1.35 eV above the valence-band top and 3.72 eV below the conduction-band bottom. (0/−1) lies 1.68 eV above the valence-band top and 3.39 eV below the conduction-band bottom.", "Counting from the valence-band top, the study from r²SCAN's energies, in HSE06's gap of 3.9 eV, has (+1/0) unsettled at 0.20 eV; (0/−1) at 0.75 eV. That puts (0/−1) 3.12 eV below HSE06's conduction-band bottom. That study's energy at a charge of 0 isn't plain r²SCAN's, whose self-interaction tends to spread a carrier. The trapped hole's energy is taken from its orbital, as calculated in the same structure without that carrier.", "At a charge of −1, it has 6 O at 1.93 to 2.15 Å, where Al had 6 O at 1.84 to 2.00 Å. At a charge of 0, with one unpaired electron and 82% of the atoms' spin on two O and one V, it has 6 O at 1.94 to 2.17 Å, where Al had 6 O at 1.84 to 2.00 Å. At a charge of +1, it has 6 O at 1.85 to 2.24 Å, where Al had 6 O at 1.84 to 2.00 Å, and lies 0.4 Å off the site, and two O have formed a bond of 1.53 Å.", "At a charge of 0, DD-RSH-CAM leaves a force of 1.9 eV/Å, net of any in the perfect cell, on an atom, so that state might gain up to some tenths of an eV by relaxing. With self-interaction taken out, the study in r²SCAN traps a hole 0.75 eV from the valence-band top, at a charge of 0. Methods can differ by half an eV or more on such a carrier, even on one structure.", "In the study in r²SCAN, the last hole at a charge of +1 is bound hardly more deeply, if at all, than one that traps itself in the perfect crystal, which gains 0.50 eV with its self-interaction avoided. So it may belong or pass to the host, and that charge may not be stable.", "The remaining notes are on the crystal's structure and ground state.", "The crystal lies 11 meV per atom above another structure of this formula, one from the Materials Project in space group P-1."]}, "run_times": {"this_property": ["Our DFT code, r²SCAN DFPT permittivity and Born charges with their ground state (12 atoms, 120 k-points, further k-points of its own for the field's response): 9 s on 16 vCPUs (AMD EPYC).", "Our DFT code, RPA@r²SCAN dielectric matrix at one q-point with its ground state (12 atoms, 6 k-points, 1,143 empty bands, 150 eV screening cutoff): 22 s on 16 vCPUs (Intel Xeon).", "Our DFT code, DD-RSH-CAM single point (12 atoms, 80 k-points): 48 s on 16 vCPUs (Intel Xeon).", "Our DFT code, DD-RSH-CAM's screened stand-in single point with band energies (12 atoms, 80 k-points, bands at 8 k-points): 83 s on 16 vCPUs (Intel Xeon).", "Our DFT code, r²SCAN single point (12 atoms, 80 k-points): 7 s on 4 vCPUs (Intel Xeon).", "Our DFT code, HSE06 single point with band energies (12 atoms, 80 k-points, bands at 8 k-points): 76 s on 16 vCPUs (Intel Xeon).", "Our DFT code, r²SCAN single point with band energies (12 atoms, 196 k-points, bands at 4 k-points): 13 s on 4 vCPUs (Intel Xeon).", "Our DFT code, r²SCAN DFPT Γ-point phonons, permittivity and Born charges with their ground state (12 atoms, 120 k-points, further k-points of its own for the field's response): 20 s on 16 vCPUs (AMD EPYC).", "pydefect, finite-size charge corrections, 19 runs: 2 to 7 s each on 4 vCPUs, summing to 58 s.", "Its runs, timed or not, include those on the perfect crystal, and the semilocal search for the defect's structures."]}}